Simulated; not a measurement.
{"formula": "Y3Hf3CoTe2", "space_group": "P-62m", "property": "orbital make-up of the electronic states", "method": {"name": "r²SCAN, with Löwdin's projections of the states", "program": "our DFT code", "known_error": "In our tests on 61 crystals, our DFT code and VASP agreed within 0.05 eV on a centre and 1 point on a share nine times in ten, but another choice of orbitals often changes a share by 10 to 60% of itself, and typically moves a centre by 0.1 eV, or by 0.3 for an early metal's d and 0.7 for a metal's p."}, "notes": ["Our DFT code projects the states on free atoms' orbitals, made orthogonal by Löwdin's method, and our own script averages over energy, so counts and shares are approximate.", "A shell's centre is the mean energy of the middle 80% of its filled states, over all its element's atoms, and its marks are the means around their 10% and 90% points. Its count includes its share of the bonds, so a formally empty shell has one too.", "Energies are from the Fermi level, and states are counted down to −12 eV, or −17 for Y 4d, Hf 5d, Te 5s and Te 5p. A shell may have gaps between its marks, so its centre is a mean and needn't be a level. Weight in a distant band can pull a mark far out, and the centre too.", "Densities of states are of both spins, and are converged to about 5%, except beside narrow peaks and in dips. Those at the Fermi level are averaged over about 0.1 eV, so beside a steep edge they take in its tail.", "The rest of the states lies in shells that aren't named, such as most elements' outer s, or in no orbital, as between the atoms. Most metals' empty p shells aren't projected on, so their neighbours' counts and shares take in part of that weight.", "The d shell of Y is wide enough to take in part of the neighbours' states, so its weight in the filled states and at the Fermi level can be too high.", "These states are calculated without spin–orbit coupling, which would split Hf 5d and Te 5p."], "structure": {"cell": {"a": 7.935, "c": 3.918}, "sites": [["Y", "3f", 0.3947, 0, 0], ["Hf", "3g", 0.7816, 0, 0.5], ["Co", "1a", 0, 0, 0], ["Te", "2d", "1/3", "2/3", 0.5]], "relaxed_in": "r²SCAN", "starting_structure": "a calculated one from the Open Quantum Materials Database"}, "values": {"filled_shells": {"Y 4d": {"electrons_per_atom": 2.3, "centre_eV": -2.12, "lower_mark_eV": -6.7, "upper_mark_eV": -0.2}, "Hf 5d": {"electrons_per_atom": 3.1, "centre_eV": -1.6, "lower_mark_eV": -4.1, "upper_mark_eV": -0.2}, "Co 3d": {"electrons_per_atom": 7.8, "centre_eV": -1.92, "lower_mark_eV": -2.5, "upper_mark_eV": -0.5}, "Te 5s": {"electrons_per_atom": 1.6, "centre_eV": -12.82, "lower_mark_eV": -13.2, "upper_mark_eV": -11.6}, "Te 5p": {"electrons_per_atom": 4.4, "centre_eV": -4.63, "lower_mark_eV": -5.8, "upper_mark_eV": -2.7}}, "states_at_the_fermi_level_per_eV_per_atom": 0.78, "mean_states_per_eV_per_atom_in_ranges_from_the_fermi_level": {"−1.5 to 0 eV": 0.82, "−0.3 to 0 eV": 1.25, "0 to 0.3 eV": 0.68, "0 to 1.5 eV": 0.71}, "shares_at_the_fermi_level_percent": {"Hf 5d": 43, "Y 4d": 31, "Co 3d": 16, "Te 5p": 1, "the rest": 8}, "states_at_the_fermi_level_per_eV_per_atom_of_its_element": {"Y 4d": 0.73, "Hf 5d": 1.02, "Co 3d": 1.12, "Te 5s": 0.001, "Te 5p": 0.033}}, "ground_state": {"method": "r²SCAN", "program": "our DFT code", "energy_above_hull_meV_per_atom": 117, "magnetic_order": "none"}, "notes_on_the_results": {"notes": ["Within 1.5 eV of the Fermi level the density of states, per eV and atom and averaged over about 0.1 eV, is highest (1.48) at −0.20 eV. It stays above half of that from −0.58 to +0.03 eV. Within 1.5 eV of the Fermi level it is lowest (0.29) at −0.70 eV."]}, "run_times": {"this_property": ["Our DFT code, r²SCAN single point with density of states (9 atoms, 225 k-points, 1,700-point k-mesh for the density of states): 51 s on 16 vCPUs (Intel Xeon)."]}}